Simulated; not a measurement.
{"formula": "LaN", "space_group": "P6_3mc", "property": "piezoelectric response", "method": {"name": "r²SCAN, from the Berry phases and stresses of strained cells, the Born charges and the vibrations at Γ, at 0 K", "program": "dft", "known_error": "In our tests of r²SCAN on three crystals like wurtzite, d₃₃ was 2 to 20% from the measured one, and a soft crystal's coefficients, or those whose electrons' and atoms' parts largely cancel, can be much further off."}, "notes": ["The coefficients are the independent ones of one domain, in Voigt's notation, with x along a and y in the plane of a and b. e is for a held strain, and d for a free crystal. Both change sign in the inverted crystal.", "The remaining notes are on the crystal's structure and ground state.", "The gap in r²SCAN is typically 20 to 30% too narrow, by our tests."], "caution": "The crystal's structure or ground state is in some doubt; see the notes after the results.", "values": {"largest_longitudinal_e_C_per_m2": 1.99, "largest_longitudinal_d_pC_per_N": 82.8, "largest_shear_d_pC_per_N": 87.0, "size_of_hydrostatic_d_pC_per_N": 24.1, "largest_longitudinal_g_mV_m_per_N": 234, "largest_thickness_coupling_k2_percent": 21.4, "largest_shear_thickness_coupling_k2_percent": 31.8, "largest_clamped_film_e31f_C_per_m2": 2.13, "largest_harvesting_figure_GPa": 19.7, "e_C_per_m2": {"e15": -0.12, "e31": -0.15, "e33": 1.99}, "d_pC_per_N": {"d15": -3.0, "d31": -29.4, "d33": 82.8}, "elastic_constants_GPa": {"C11": 131, "C12": 101, "C13": 80.5, "C33": 81.2, "C44": 40.2}}, "structure": {"cell": {"a": 4.157, "c": 5.857}, "sites": [["La", "2b", "1/3", "2/3", 0], ["N", "2b", "1/3", "2/3", 0.4207]], "relaxed_in": "r²SCAN", "starting_structure": "a calculated one from the Alexandria database"}, "ground_state": {"method": "r²SCAN", "program": "dft", "energy_above_hull_meV_per_atom": 26, "magnetic_order": "none"}, "notes_on_the_results": {"notes": ["The longitudinal e is largest in size along c, at +1.99 C/m². Of that, −0.86 comes from the electrons with the atoms held, and +2.85 from the atoms' shifts, which follow the vibration at 282 cm⁻¹ (91% N, by kinetic energy).", "A plate's most nearly longitudinal thickness vibration has a coupling k² of up to 21.4%, with the plate's normal along c. Along it, the static permittivity with the cell held is 20.3, and the stiffness against stretching is 81 GPa. A shear thickness vibration's k² is up to 31.8%, with the normal along any direction 36° from c. Its motion is along (x, y, z) = (0.72, 0.00, −0.69) if the normal lies between x and z, with an e of 0.96 C/m² in size and a stiffness at zero field of 11.9 GPa. The static permittivity along that normal is 18.8.", "In a film that its substrate holds in the plane, the transverse coefficient e₃₁,f, which is the charge on its faces for a stretch in the plane, is up to 2.13 C/m² in size, with the film's normal along c. With that normal, e₃₁,f is −2.13 C/m² for any stretch in the plane. Of the −2.13, +1.22 comes from the electrons with the atoms held, and −3.35 from the atoms' shifts, which follow the vibration at 282 cm⁻¹ (91% N, by kinetic energy). The harvesting figure e₃₁,f²/ε is up to 19.7 GPa, with the normal along c, where the film's relative permittivity is 25.9.", "In size, the largest longitudinal d is 82.8 pC/N, along c. The largest voltage coefficient g of a plate with electrodes on its faces, which is d over the free crystal's permittivity, both along its normal, is 234 mV m/N, along c. The largest shear coefficient of any cut is 87.0 pC/N in size, with the field along any direction 35° from c, and the shear in a plane that contains the field. The hydrostatic coefficient, which is the polarisation that an equal pressure on all sides gives, is 24.1 pC/N in size. For a field along the polar axis, in whichever sense gives the larger result, the least of the three principal strain coefficients is −29.4 pC/N.", "The remaining notes are on the crystal's structure and ground state.", "The crystal lies 26 meV per atom above another structure of this formula, one from our own calculations in space group I4mm.", "Another structure of this formula, a measured one (COD 1537959) in space group Fm-3m, lies 15 meV per atom below the crystal."]}, "run_times": {"this_property": ["r²SCAN DFPT Γ-point phonons, permittivity and Born charges with their ground state (4 atoms, 245 k-points, further k-points of its own for the field's response): 39 s on 4 vCPUs (Intel Xeon).", "r²SCAN single point with Berry-phase polarisation, 5 runs (4 atoms, 384 k-points): 8 to 15 s each on 4 vCPUs (Intel Xeon), summing to 54 s.", "Together these used 6.2 vCPU-minutes."]}}